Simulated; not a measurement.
{"formula": "KCeCdCl6", "space_group": "P-31c", "property": "magnetic ground state among collinear orders", "method": {"name": "r²SCAN+U (U = 1 eV on Ce)", "program": "dft", "known_error": "On oxides and halides of Ce and uranium we have tested it on only two measured magnets, which are too few to give its error."}, "notes": ["The moments are spins alone, and a site's is that within a sphere whose radius is about 0.4 of its atom's shortest bond.", "The electrons with a U may settle in several states, and this is the lowest that a search found in this cell. The moment on Ce is the spin alone, without the orbital moment, which opposes the spin and is usually larger.", "In our tests on UO₂, CeO₂ and CeF₃, the gap in r²SCAN+U was about 1 to 3 eV too narrow (against the measured gaps in Chen and Kaltsoyannis, J. Phys. Chem. C 126, 11426, 2022; Lukens et al., Chemical Science, 2023; and Itoh et al., Journal of Luminescence, 2009)."], "caution": "Some of these results are doubtful; see the notes after them.", "values": {"magnetic_order": "ferromagnetic", "kind_of_order_is_decided_in_this_method": false, "net_moment_μB_per_formula_unit": 1.0, "magnetisation_T": 0.04, "site_moments_μB": {"Ce": 0.99}}, "structure": {"cell": {"a": 7.031, "c": 13.462}, "sites": [["K", "2b", 0, 0, 0], ["Ce", "2c", "1/3", "2/3", 0.25], ["Cd", "2d", "2/3", "1/3", 0.25], ["Cl", "12i", 0.0142, 0.3718, 0.6366]], "relaxed_in": "r²SCAN+U (U = 1 eV on Ce)", "starting_structure": "a calculated one from the Alexandria database"}, "ground_state": {"method": "r²SCAN+U", "program": "dft", "energy_above_hull_meV_per_atom": 37}, "notes_on_the_results": {"notes": ["The magnetic order is undecided, since the lowest states are too close to rank with confidence. One of them has opposed spins and no net moment, and the values are for another. The spins lie 7.0 Å or more apart and hardly couple, so they would be paramagnetic at all but the lowest temperatures.", "This is the lowest state found from seven collinear starts. With the full k-points, and relaxed only where that promised a gain, the best other state, in which the share of Ce–Ce pairs that are opposed is none at 7.03 Å and all at 7.86 Å, lies within 0.1 meV per Ce of it."]}}